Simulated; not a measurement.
{"formula": "HgIn2Te4", "space_group": "I-4", "property": "relaxed structure and ground state", "method": {"name": "RPBE", "program": "dft", "in_general": "The crystal is relaxed with density functional theory in a plane-wave PAW code, using RPBE, a GGA functional, with spin. DFT starts from a learned potential's guess (PET-MAD or PET-OMat) where that lies near the starting structure, and from the starting structure too where the guess goes far. A few collinear magnetic orders are tried wherever a moment survives, and the relaxation keeps the starting symmetry unless such an order lowers it. All this is at 0 K, for perfectly ordered crystals, without zero-point energy, spin–orbit coupling, a Hubbard U or long-range dispersion forces.", "caveats": ["Spin–orbit coupling, which is left out, may narrow this gap. In our tests on 257 tellurides, pooled over methods from PBE and r²SCAN to hybrids and G₀W₀, it took 0.2 eV off the gap in the median, and up to 0.6.", "Two orderings of Hg and In have been reported. This is the one in I-4, and the one in I-42m is calculated apart."]}, "structure": {"cell": {"a": 6.572, "c": 12.926}, "sites": [["Hg", "2a", 0, 0, 0], ["In", "2b", 0, 0, 0.5], ["In", "2c", 0, 0.5, 0.25], ["Te", "8g", 0.2312, 0.2617, 0.6347]], "relaxed_in": "RPBE", "starting_structure": "a measured one from the Crystallography Open Database", "before_relaxation": {"space_group": "I-4", "cell": {"a": 6.186, "c": 12.37}, "sites": [["Hg", "2a", 0, 0, 0], ["In", "2b", 0, 0, 0.5], ["In", "2c", 0, 0.5, 0.25], ["Te", "8g", 0.23, 0.27, 0.635]]}}, "values": {"volume_Å3_per_atom": 39.88, "density_g_per_cm3": 5.6, "formation_energy_eV_per_atom": -0.291, "band_gap_eV": 0.61, "least_direct_gap_eV": 0.61, "magnetic_order": "none"}, "measured": ["Measured at an unlisted temperature: a = 6.186 Å and c = 12.370 Å (Hahn et al., Zeitschrift für anorganische und allgemeine Chemie 279, 241, 1955; COD 1537380). The relaxed volume is 17.9% larger. In the measured cell, the relaxed fractional coordinates put every atom within 0.06 Å of its measured place."], "notes_on_the_results": {"notes": ["Relaxed HgIn₂Te₄: space group I-4, 7 atoms in the primitive cell, 39.88 Å³ per atom, 5.60 g/cm³", "Neighbours: Hg has 4 Te at 2.93 Å [HgTe₄ tetrahedron]. In1 has 4 Te at 2.88 Å [InTe₄ tetrahedron]. In2 has 4 Te at 2.88 Å [InTe₄ tetrahedron, angles 106 to 118°]. Te has 2 In at 2.88 Å and 1 Hg at 2.93 Å.", "Formation energy: −0.291 eV per atom, from fcc Hg (space group Fm-3m, not its usual form), tetragonal In (space group I4/mmm) and trigonal Te (space group P3_121).", "Magnetism: no moments survive from a start with parallel spins.", "Band gap (RPBE): 0.61 eV, direct, at Γ. Spin–orbit coupling, which is left out, may narrow this gap. In our tests on 257 tellurides, pooled over methods from PBE and r²SCAN to hybrids and G₀W₀, it took 0.2 eV off the gap in the median, and up to 0.6."]}, "run_times": {"this_calculation": ["RPBE single point, 2 runs (7 atoms): 8 s (36 k-points, spin-polarised) and 8 s (128 k-points) on 4 vCPUs (AMD EPYC).", "RPBE relaxation, 2 runs (7 atoms): 11 s (128 k-points, 2 steps) and 24 s (75 k-points, 7 steps) on 4 vCPUs (AMD EPYC).", "RPBE single point with band energies, 2 runs (7 atoms, 75 k-points): 6 s (bands at 3 k-points) and 16 s (bands at 80 k-points) on 4 vCPUs (AMD EPYC).", "Together these used 4.9 vCPU-minutes."]}}